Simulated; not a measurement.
{"formula": "Hf2ZrC2", "space_group": "R-3m", "property": "orbital make-up of the electronic states", "method": {"name": "r²SCAN, with Löwdin's projections of the states", "program": "our DFT code", "known_error": "In our tests on 61 crystals, our DFT code and VASP agreed within 0.05 eV on a centre and 1 point on a share nine times in ten, but another choice of orbitals often changes a share by 10 to 60% of itself, and typically moves a centre by 0.1 eV, or by 0.3 for an early metal's d and 0.7 for a metal's p."}, "notes": ["Our DFT code projects the states on free atoms' orbitals, made orthogonal by Löwdin's method, and our own script averages over energy, so counts and shares are approximate.", "A shell's centre is the mean energy of the middle 80% of its filled states, over all its element's atoms, and its marks are the means around their 10% and 90% points. Its count includes its share of the bonds, so a formally empty shell has one too.", "Energies are from the Fermi level, and states are counted down to −17 eV. A shell may have gaps between its marks, so its centre is a mean and needn't be a level. Weight in a distant band can pull a mark far out, and the centre too.", "Densities of states are of both spins, and are converged to about 5%, except beside narrow peaks and in dips. Those at the Fermi level are averaged over about 0.1 eV, so beside a steep edge they take in its tail.", "The rest of the states lies in shells that aren't named, such as most elements' outer s, or in no orbital, as between the atoms. Most metals' empty p shells aren't projected on, so their neighbours' counts and shares take in part of that weight.", "These states are calculated without spin–orbit coupling, which would split Hf 5d."], "values": {"filled_shells": {"Hf 5d": {"electrons_per_atom": 2.8, "centre_eV": -2.38, "lower_mark_eV": null, "upper_mark_eV": -0.4}, "Zr 4d": {"electrons_per_atom": 2.8, "centre_eV": null, "lower_mark_eV": null, "upper_mark_eV": -0.8}, "C 2p": {"electrons_per_atom": 3.3, "centre_eV": -3.13, "lower_mark_eV": -4.7, "upper_mark_eV": -1.8}}, "states_at_the_fermi_level_per_eV_per_atom": 0.49, "mean_states_per_eV_per_atom_in_ranges_from_the_fermi_level": {"−1.5 to 0 eV": 0.51, "−0.3 to 0 eV": 0.36, "0 to 0.3 eV": 0.58, "0 to 1.5 eV": 0.33}, "shares_at_the_fermi_level_percent": {"Hf 5d": 66, "Zr 4d": 11, "C 2p": 9, "the rest": 13}, "states_at_the_fermi_level_per_eV_per_atom_of_its_element": {"Hf 5d": 0.81, "Zr 4d": 0.28, "C 2p": 0.11}}, "structure": {"cell": {"a": 3.309, "c": 24.063}, "sites": [["Hf", "6c", 0, 0, 0.2257], ["Zr", "3a", 0, 0, 0], ["C", "6c", 0, 0, 0.3926]], "relaxed_in": "r²SCAN", "starting_structure": "a calculated one from the Alexandria database"}, "ground_state": {"method": "r²SCAN", "program": "our DFT code", "energy_above_hull_meV_per_atom": 42, "magnetic_order": "none"}, "notes_on_the_results": {"notes": ["Part of Zr 4d lies far down, among the s bands, which pull its lower mark down to −8.9 eV, and can pull its centre too, which comes out at −3.17 eV, so neither is given as a value.", "Part of Hf 5d lies far down, among the s bands, which pull its lower mark down to −7.5 eV, so that isn't given as a value.", "Within 1.5 eV of the Fermi level the density of states, per eV and atom and averaged over about 0.1 eV, is highest (0.71) at −1.15 eV. It stays above half of that from −1.48 to −0.33 eV. Within 1.5 eV of the Fermi level it is lowest (0.20) at +0.95 eV."]}, "run_times": {"this_property": ["Our DFT code, r²SCAN single point with density of states (5 atoms, 12×12×12 k-mesh, 23×23×23 k-mesh for the density of states): 19 s on 16 vCPUs (AMD EPYC)."]}}